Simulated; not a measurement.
{"formula": "CaZn2Si2", "space_group": "I4/mmm", "property": "Seebeck coefficient against doping and temperature", "of": {"carriers": "holes"}, "method": {"name": "Boltzmann equation at a constant relaxation time, on r²SCAN's bands with spin–orbit coupling", "program": "The DFT code and BoltzTraP2 26.3.1", "known_error": "In our tests on six undoped semimetals at 300 K, it had the wrong sign in four, and missed the measured coefficients by 9 to 177 μV/K. In later tests with the DFT code on ScAs and WSi₂, whose bands overlap by over 1 eV, it had the right signs, and missed their small coefficients by up to 7 μV/K. Our only test on a doped crystal whose bands overlap by over 0.1 eV in r²SCAN was Cu₃SbSe₄, which is really a semiconductor, and there it missed measured coefficients by up to 340 μV/K."}, "notes": ["Each mass is that of one parabolic band with as many holes and the same conductivity or Seebeck coefficient. Those are of the holes alone, and count the undoped crystal's own among them.", "The values without an axis are for grains of all orientations side by side.", "While one sign of carrier conducts, the coefficient depends on how the relaxation time changes with energy, and not on its length. The second set of values has scattering in proportion to the density of states, which in doped crystals missed measurements by more, nearly always falling short, and sometimes had the wrong sign. Among undoped semimetals it had the measured sign in CoSi, NbP, NbAs, TaAs and ScAs, but on r²SCAN's bands not in Fe₂VAl.", "Doping only moves the Fermi level in the static crystal's bands, which is crude at 10²¹ per cm³. Phonon drag and polarons are left out, and whether the crystal can be so doped or so heated isn't calculated."], "caution": "Some of these results are doubtful; see the notes after them.", "structure": {"cell": {"a": 4.204, "c": 10.121}, "sites": [["Ca", "2a", 0, 0, 0], ["Zn", "4d", 0, 0.5, 0.25], ["Si", "4e", 0, 0, 0.3844]], "relaxed_in": "r²SCAN", "starting_structure": "a calculated one from the Materials Project"}, "values": {"seebeck_coefficient_microvolt_per_K": null}, "ground_state": {"method": "r²SCAN", "program": "dft", "energy_above_hull_meV_per_atom": 10, "magnetic_order": "none"}, "notes_on_the_results": {"notes": ["The interpolation misses further points by about 13 meV, which is more than our check allows. So the figures are only a guide, and aren't counted as this crystal's values.", "The undoped crystal's own electrons and holes change the coefficient by 10 μV/K or more up to 10²¹ per cm³ at 300 K, up to 10²¹ at 600 K and up to 10²¹ at 900 K, and the second set's often at heavier doping and lower temperature too. Those values hang on the overlap, and on giving electrons and holes the same relaxation time. r²SCAN can close a real gap.", "The bands have an overlap of 1.22 eV, against an overlap of 1.27 eV without spin–orbit coupling. A narrow gap or an overlap can change much with the method, and these results with it.", "Within 0.3 eV of their top, the valence bands have maxima at a point near k = (0.07, 0.07, 0.94) (4 valleys), at a point near k = (0.37, 0.02, 1) (4 valleys, 0.12 eV lower), at a point near k = (0.33, 0.06, 1) (8 valleys, shared by 2 bands, 0.17 eV lower) and at a point near k = (0.23, 0.1, 0.98) (16 valleys, 0.23 eV lower). Here k is in the reciprocal axes of the conventional cell. Valleys with a barrier of under 15 meV between them count as one.", "BoltzTraP2 interpolated the bands from 816 k-points that symmetry leaves distinct, and misses further points in and around the overlap by about 13 meV.", "If the real crystal has a gap, even HSE06 may leave it too narrow or closed, since the structure was relaxed without one, which can move the bonds that set it.", "The undoped values hang on the overlap, and the coefficient above all on the assumption that electrons and holes have the same relaxation time.", "The highest power factor is sought among the dopings of 10¹⁷ to 10²¹ per cm³ that give the coefficient the carriers' own sign, and leave the Fermi level within 0.5 eV of the overlap. At 300 and 600 K it is still rising at one of those limits. At 300, 600 and 900 K its coefficient is under 100 μV/K in size, so the carriers' own conduction of heat would leave a poor thermoelectric."]}, "run_times": {"this_property": ["r²SCAN+SOC single point with band energies, 4 runs (5 atoms, 576 k-points): from 12 s (bands at 60 k-points) to 21 s (bands at 263 k-points) on 16 vCPUs (AMD EPYC), summing to 70 s.", "BoltzTraP2, band interpolation and Boltzmann transport (5 atoms, 6 bands, 816 irreducible k-points): 44 s on 4 vCPUs (AMD EPYC).", "BoltzTraP2, band interpolation and search for valleys (5 atoms, 6 bands, 816 irreducible k-points): 39 s on 4 vCPUs (AMD EPYC).", "Together these used 24 vCPU-minutes."]}}